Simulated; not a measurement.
{"formula": "Rb3LiCo2Br8", "space_group": "P-3m1", "property": "effective masses", "method": {"name": "r²SCAN+U+rVV10 without spin–orbit coupling or phonons, as the bare bands' conductivity masses, averaged over each edge's carriers at 300 K", "program": "The DFT code and BoltzTraP2 26.3.1"}, "notes": ["A carrier's mass is the harmonic mean over directions.", "The distance to the next band is the least at one k-point, among the states within 0.1 eV of the edge.", "The masses are averaged over magnetic domains.", "The moments are held in their order, which a real crystal may have lost at 300 K. Another order, even of nearly the same energy, can halve or double a heavy mass.", "Values are capped at 50 mₑ. A heavier mass is only rough, and the interpolation's noise can make it far too light.", "These masses can depend strongly on the U, and with the same U two codes differed by a quarter in one of our tests. Real carriers in such a crystal may hop as small polarons, which are left out.", "The remaining notes are on the crystal's structure and ground state.", "In our tests on five chlorides and bromides, the gap in r²SCAN with a U was up to 1.5 eV too narrow.", "r²SCAN+U+rVV10 can choose the wrong magnetic order, or give one to a crystal that really has none."], "caution": "Some of these results are doubtful; see the notes after them.", "structure": {"cell": {"a": 7.431, "c": 9.44}, "sites": [["Rb", "1a", 0, 0, 0], ["Rb", "2d", "1/3", "2/3", 0.3806], ["Li", "1b", 0, 0, 0.5], ["Co", "2d", "1/3", "2/3", 0.7865], ["Br", "2d", "1/3", "2/3", 0.0362], ["Br", "6i", 0.1622, 0.8378, 0.682]], "relaxed_in": "r²SCAN+U+rVV10 (U = 2.3 eV on Co)", "starting_structure": "a calculated one from the Alexandria database"}, "values": {"electron_mass_mₑ": 29, "electron_masses_by_direction_mₑ": {"in the ab plane": "over 50", "along c": 13}, "electron_density_of_states_mass_mₑ": 10, "effective_density_of_conduction_states_at_300_K_per_cm3": 8.2e+20, "distance_to_the_next_conduction_band_of_its_spin_eV": 0.05, "hole_mass_mₑ": 5.5, "hole_masses_by_direction_mₑ": {"in the ab plane": 4.0, "along c": 19}, "hole_density_of_states_mass_mₑ": 7.7, "effective_density_of_valence_states_at_300_K_per_cm3": 5.3e+20, "distance_to_the_next_valence_band_of_its_spin_eV": 0.0}, "ground_state": {"method": "r²SCAN+U+rVV10", "program": "dft", "energy_above_hull_meV_per_atom": 34, "magnetic_order": "antiferromagnetic"}, "notes_on_the_results": {"notes": ["Electrons: 72 mₑ in the ab plane and 13.2 along c, with a harmonic mean of 28.9. Their density-of-states mass, with all bands and valleys, is 10.2 mₑ. At the edge's own wavevector, the next band of its spin lies 0.06 eV higher. Among the states within 0.1 eV of the edge, that vertical distance falls to about 0.05 eV.", "The magnetic cell is twice as large as the crystal's primitive cell. That folds the bands, so the next band can be the same one, brought from another wavevector."], "on_the_method": {"known_error": "We have no test on magnets or on bands as narrow as its electrons' and holes', whose masses depend strongly on the functional and the U, and whose real carriers often hop as small polarons."}}, "run_times": {"this_property": ["r²SCAN+U+rVV10 single point with band energies, 7 runs (28 atoms, 72 k-points, spin-polarised): from 75 s (bands at 25 k-points) to 4.3 min (bands at 160 k-points) on 16 vCPUs (Intel Xeon), summing to 19 min.", "BoltzTraP2, band interpolation and Boltzmann transport (28 atoms, 40 bands, 321 irreducible k-points): 9 s on 4 vCPUs (AMD EPYC).", "Together these used 5.1 vCPU-hours."]}}